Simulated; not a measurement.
{"formula": "Th2Al7", "space_group": "Pbam", "property": "Bader charges", "method": {"name": "r²SCAN, with Bader's analysis of the density", "program": "our DFT code", "known_error": "In our tests on over 100 crystals, our DFT code's and VASP's mean charges of an element differed by 0.01 e in the median, and by about 0.3 e at most, in perchlorates, where our DFT code's match a calculation with all the electrons."}, "notes": ["Sites are numbered by element in the order of the structure's list, and are given only where an element's atoms differ by 0.05 e or more.", "A Bader charge is not an oxidation state: in a salt it's usually smaller, and in an alloy it also counts how the atoms share the space.", "Our own script averages the atoms' charges, and gives any maximum of the density on a bond between two like atoms of a non-metal or metalloid to those atoms.", "Electrons between the atoms, as in an electride, count as an atom's unless the density has a maximum there.", "The values leave out spin–orbit coupling."], "structure": {"cell": {"a": 5.863, "b": 11.468, "c": 5.534}, "sites": [["Th", "4g", 0.1446, 0.147, 0], ["Al", "2b", 0, 0, 0.5], ["Al", "4h", 0.0941, 0.7499, 0.5], ["Al", "8i", 0.1481, 0.4087, 0.2388]], "relaxed_in": "r²SCAN", "starting_structure": "a calculated one from the Materials Project"}, "values": {"mean_charges_e": {"Th": 1.27, "Al": -0.36}, "charges_of_unlike_sites_e": {"Al1": -0.18, "Al2": -0.3, "Al3": -0.44}, "mean_basin_volumes_Å3": {"Th": 24.9, "Al": 19.5}}, "ground_state": {"method": "r²SCAN", "program": "our DFT code", "energy_above_hull_meV_per_atom": 20, "magnetic_order": "none"}, "run_times": {"this_property": ["Our DFT code, r²SCAN single point with Bader charges (18 atoms, 252 k-points): 16 s on 16 vCPUs (AMD EPYC)."]}}